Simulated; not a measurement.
{"step": "BN* → B* + N*", "face": "RhAl(110)", "about": "Part of a survey of atoms and small clusters of C, B, Si and P, some with N or O, which a precursor or co-reactant might leave in the thermal atomic layer deposition of RhAl on itself. The slab was cut from the crystal at rev-vdW-DF2's lattice (a = 2.990 Å), and is 6.4 Å thick, with its lowest 50% of atoms held and Al and Rh outermost. In rev-vdW-DF2 it had the lowest surface energy of 8 endings of 5 low-index faces that aren't polar, each in its smallest cell, at chemical potentials midway between those of the film's equilibria with its two neighbouring solids. In rev-vdW-DF2's tests of this slab with Cl, CO and an adatom, a finer k-mesh than the energies' moved an energy of adsorption by up to 0.04 eV (2.3%), a wider cell (where the site was the same) by 0.009 eV (0.5%), and more held layers by 0.06 eV (3.7%), where the percentages are of those energies' mean size.", "method": "Plane-wave PAW DFT in our DFT code. rev-vdW-DF2 made the structures and vibrations, from starts that learned potentials proposed, and r²SCAN+rVV10, optB88-vdW and RPBE are single points on those structures. optB88-vdW is close kin to rev-vdW-DF2, so their agreement shows little, and RPBE has no dispersion, so it binds large fragments too weakly. A star marks what is adsorbed. Each fragment is alone in its cell on a clean face, where a film that grows is crowded and rough. Energies are electronic, with no zero-point energy unless they say so. The slab is Al32Rh32, with its lowest 32 atoms held, in a cell of 1.01 nm² by 20 Å, with a dipole correction. Its k-mesh is 2×2 shifted for structures and 3×3 for energies, which are extrapolated from a Gaussian smearing of 0.2 eV. Each energy had a search for lower electronic states. rev-vdW-DF2's also tested for a magnet, and the other methods have spin only where it found one. Wavenumbers are with the slab held still, so by the reduced mass the stretch of a bond to one of its atoms is too low, by up to about half where that atom is much the lighter. Reactants and products are each at their lowest found, and apart, from runs that aren't among those timed here. Atoms count as bonded within 1.22 times the sum of their covalent radii plus 0.1 Å, and hollows of different stacking aren't told apart.", "search": "The learned potential PET-MAD began 18 scans and 40 guesses with the bonds half made, and refined the lowest, which it also tried at 24 other places. Another learned potential climbed from 32 copies of the lowest tops. DFT tried 1 of the lowest paths, and a lower one may exist. Moves between sites and conformers are taken to be faster than the step. One calculator jumped between all these structures, which is the likely cause of any warning on its trajectory's energy.", "known_errors": ["Against 15 barriers of small molecules on Ru, Rh, Ir and NiAl, derived from measurements (three are those of functionals that match molecular beams, one of them RPBE), the mean absolute error was 0.41 eV (46% of the mean size) in rev-vdW-DF2, 0.50 (55%) in r²SCAN+rVV10, 0.35 (39%) in optB88-vdW and 0.16 (18%) in RPBE. On average rev-vdW-DF2 put the 7 from the gas 0.56 eV (77%) too low, the 5 splittings on the surface 0.29 eV (31%) too low and the 3 recombinations 0.28 eV (22%) too high. In rev-vdW-DF2, 29 differences between them of over 0.2 eV (0.87 on average) were 58% off, and 86% had the right sign. So rev-vdW-DF2 missed our pass mark (0.2 eV and 25%, with differences under 50% off and 85% right in sign). RPBE met it. Trends between faces are barely tested. No measured case had a halogen, a precursor or a large ligand, or was on Mo or a silicide.", "No measured case had B, Si, P, a bare cluster or a C–C scission, and the error in an energy of formation grows with each atom.", "A random 162 steps were searched again on PET-MAD alone, about three times as hard and from another seed. In rev-vdW-DF2 its top was over 0.1 eV lower (about 14% of a typical barrier) in 24, and that much higher in 11. Only 10 of the lower ones were converged saddles that lead to the products, and those were at most 0.5 eV lower.", "As a test of the program alone, VASP made r²SCAN+rVV10 single points on the same structures for 1099 steps of smaller fragments without spin. Its barriers differed from our DFT code's by a mean 0.004 eV (0.6% of their mean size), and by at most 0.03."], "outcome": "The top is a saddle that was converged on DFT's forces, with a negative curvature along its mode. DFT relaxations from its two sides gave the structures before and after it. Those could stop at 0.05 eV/Å, so either may be a shelf and no true minimum.", "top_above_the_reactants_eV": {"rev-vdW-DF2": 1.79, "r²SCAN+rVV10": 1.9, "optB88-vdW": 1.79, "RPBE": 1.83, "range": "0.11 eV, 6% of their mean size (0.11 eV without RPBE)"}, "reaction_energy_eV": {"rev-vdW-DF2": 0.94, "r²SCAN+rVV10": 0.93, "optB88-vdW": 0.94, "RPBE": 1.05, "range": "0.12 eV, 12% of their mean size (0.01 eV without RPBE)", "signs": "agree"}, "rates": {"about": "By transition-state theory, at kT/h over the highest in free energy of the top and the two sides, with no tunnelling, diffusion or count of equivalent paths. Where two fragments meet, a constant is per site, and is to be multiplied by both coverages. The adsorbate's atoms vibrate harmonically on a rigid slab, with imaginary modes and those under 50 cm⁻¹ raised to that, which understates the entropy of what is loosely bound.", "°C": [200, 300, 400], "forward": {"rev-vdW-DF2_zero_point_change_to_the_top_eV": -0.06, "rev-vdW-DF2_prefactor_over_the_top_at_300_°C_per_s": "7.7e+12", "log10_rate_constant_per_s": {"rev-vdW-DF2": [-5.6, -2.3, 0.0], "r²SCAN+rVV10": [-6.7, -3.3, -0.8], "optB88-vdW": [-5.6, -2.3, 0.0], "RPBE": [-6.0, -2.7, -0.3], "range": [1.1, 1.0, 0.8], "range_without_RPBE": [1.1, 1.0, 0.8]}}, "backward": {"rev-vdW-DF2_zero_point_change_to_the_top_eV": -0.03, "rev-vdW-DF2_prefactor_over_the_top_at_300_°C_per_s": "6.0e+12", "log10_rate_constant_per_s": {"rev-vdW-DF2": [3.9, 5.5, 6.6], "r²SCAN+rVV10": [2.7, 4.5, 5.8], "optB88-vdW": [3.9, 5.5, 6.6], "RPBE": [4.7, 6.1, 7.2], "range": [2.0, 1.6, 1.4], "range_without_RPBE": [1.2, 1.0, 0.8]}}}, "in_rev-vdW-DF2": {"apart": {"BN*": "B to 2 Al and 1 Rh; N to 2 Al and 1 Rh", "B*": "B to 2 Al and 2 Rh", "N*": "N to 2 Al and 2 Rh"}, "along_the_path": {"before": {"eV_against_the_top_on_the_structures_mesh": -1.81, "parting_B1–N2_Å": 1.37, "bonded": "B to 1 Al and 2 Rh; N to 2 Al and 1 Rh"}, "top": {"eV_against_the_top_on_the_structures_mesh": 0.0, "parting_B1–N2_Å": 2.21, "bonded": "B to 2 Al and 2 Rh; N to 2 Al and 1 Rh"}, "after": {"eV_against_the_top_on_the_structures_mesh": -0.36, "parting_B1–N2_Å": 2.99, "bonded": "B to 2 Al and 2 Rh; N to 2 Al and 2 Rh"}}, "at_the_top": {"bonds_to_the_slab_Å": {"B1–Rh(s)": [1.95, 1.97], "B1–Al(s)": [2.38, 2.62], "N2–Al(s)": [1.86, 1.87], "N2–Rh(s)": [2.28]}, "bader_charge_e": -1.52, "bader_charges_e": {"B1": 0.12, "N2": -1.64}, "work_function_eV": {"clean": 5.05, "with_it": 5.12}, "d_band_centre_of_the_bonded_atoms_when_clean_eV": -1.61, "largest_move_of_a_slab_atom_Å": 0.26, "wavenumbers_cm-1": "301i 243 360 509 552 626", "structure_Å": "B1 0.00 0.00 1.15; N2 -0.66 2.09 0.96; Al(s) 1.89 -1.43 0.03; Al(s) -1.87 1.00 0.07; Rh(s) 1.01 1.04 -0.18; Rh(s) -0.74 -1.32 -0.08; Al(s) 0.15 3.58 0.17"}}, "run_times": ["a search for a fragment's poses with the learned potential PET-MAD (66 atoms): 108 s on 16 vCPUs (AMD EPYC).", "a search for a step's saddles with the learned potential PET-MAD (66 atoms): 200 s on 16 vCPUs (AMD EPYC).", "rev-vdW-DF2 search for a saddle and its ends in our DFT code, with the learned potential PET-MAD choosing the steps (66 atoms): 181 s on 16 vCPUs (AMD EPYC).", "rev-vdW-DF2 relaxation of a slab in our DFT code (64 atoms): 21 s on 16 vCPUs (AMD EPYC).", "rev-vdW-DF2 single point on a slab in our DFT code, with a search for lower electronic states, 3 runs (64 to 66 atoms): 17 to 188 s each on 16 vCPUs (AMD EPYC).", "r²SCAN+rVV10 single point on a slab in our DFT code, with a search for lower electronic states, 2 runs (64 to 66 atoms): 75 to 104 s each on 16 vCPUs (AMD EPYC).", "optB88-vdW single point on a slab in our DFT code, with a search for lower electronic states, 2 runs (64 to 66 atoms): 27 to 51 s each on 16 vCPUs (AMD EPYC, Intel Xeon).", "RPBE single point on a slab in our DFT code, with a search for lower electronic states, 2 runs (64 to 66 atoms): 18 to 27 s each on 16 vCPUs (AMD EPYC).", "searches for saddles and their ends with a learned potential, and not DFT (66 atoms): 16 s on one shared H100.", "rev-vdW-DF2 force constants of an adsorbate by finite differences in our DFT code (66 atoms): 104 s on 16 vCPUs (AMD EPYC)."]}